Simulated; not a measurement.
{"formula": "C17H16O3", "space_group": "P-1", "property": "Bader charges", "method": {"name": "r²SCAN+rVV10, with Bader's analysis of the density", "program": "our DFT code", "known_error": "In our tests on over 100 crystals, our DFT code's and VASP's mean charges of an element differed by 0.01 e in the median, and by about 0.3 e at most, in perchlorates, where our DFT code's match a calculation with all the electrons."}, "notes": ["Sites are numbered by element in the order of the structure's list, and are given only where an element's atoms differ by 0.05 e or more.", "A Bader charge is not an oxidation state: in a salt it's usually smaller, and in an alloy it also counts how the atoms share the space.", "Our own script averages the atoms' charges, and gives any maximum of the density on a bond between two like atoms of a non-metal or metalloid to those atoms.", "The remaining notes are on the crystal's structure and ground state.", "In a crystal of molecules, the gap in r²SCAN+rVV10 was typically 35 to 45% narrower than by G₀W₀ in our tests."], "structure": {"cell": {"a": 7.058, "b": 9.7, "c": 10.743, "alpha": 104.05, "beta": 108.61, "gamma": 98.01}, "sites": [["C", "2i", 0.0352, 0.4368, 0.2414], ["C", "2i", 0.0444, 0.3706, 0.8578], ["C", "2i", 0.087, 0.5794, 0.2397], ["C", "2i", 0.1494, 0.6586, 0.8562], ["C", "2i", 0.1662, 0.8536, 0.7433], ["C", "2i", 0.2181, 0.8061, 0.8545], ["C", "2i", 0.2253, 0.4649, 0.9561], ["C", "2i", 0.229, 0.9358, 0.5102], ["C", "2i", 0.2482, 0.0064, 0.756], ["C", "2i", 0.2493, 0.9752, 0.3984], ["C", "2i", 0.2613, 0.0424, 0.6329], ["C", "2i", 0.2648, 0.0652, 0.172], ["C", "2i", 0.2762, 0.6087, 0.9571], ["C", "2i", 0.3015, 0.1216, 0.4071], ["C", "2i", 0.3149, 0.1908, 0.6423], ["C", "2i", 0.3347, 0.2311, 0.5316], ["C", "2i", 0.3923, 0.4831, 0.647], ["H", "2i", 0.0074, 0.259, 0.8593], ["H", "2i", 0.0679, 0.779, 0.6427], ["H", "2i", 0.139, 0.3981, 0.3168], ["H", "2i", 0.1023, 0.0092, 0.1346], ["H", "2i", 0.1903, 0.8207, 0.5006], ["H", "2i", 0.2315, 0.6515, 0.3142], ["H", "2i", 0.2283, 0.8917, 0.3049], ["H", "2i", 0.2467, 0.4668, 0.6632], ["H", "2i", 0.2904, 0.1255, 0.1034], ["H", "2i", 0.3256, 0.4254, 0.0321], ["H", "2i", 0.3308, 0.8821, 0.9505], ["H", "2i", 0.3359, 0.2719, 0.7377], ["H", "2i", 0.3599, -0.0146, 0.1767], ["H", "2i", 0.4169, 0.684, 0.0337], ["H", "2i", 0.4247, 0.5853, 0.6246], ["H", "2i", 0.4831, 0.5157, 0.2604], ["O", "2i", 0.3093, 0.1028, 0.8689], ["O", "2i", 0.3226, 0.1707, 0.3044], ["O", "2i", 0.3824, 0.3705, 0.5296]], "relaxed_in": "r²SCAN+rVV10", "starting_structure": "a measured one from the Crystallography Open Database"}, "values": {"mean_charges_e": {"C": 0.15, "H": 0.06, "O": -1.17}, "charges_of_unlike_sites_e": {"C1": -0.05, "C2": -0.03, "C3": -0.05, "C4": -0.01, "C5": -0.06, "C6": -0.05, "C7": -0.03, "C8": -0.02, "C9": 0.97, "C10": 0.0, "C11": -0.02, "C12": 0.43, "C13": -0.06, "C14": 0.56, "C15": -0.02, "C16": 0.53, "C17": 0.43, "H1": 0.05, "H2": 0.05, "H3": 0.09, "H4": 0.05, "H5": 0.05, "H6": 0.04, "H7": 0.05, "H8": 0.05, "H9": 0.09, "H10": 0.05, "H11": 0.09, "H12": 0.09, "H13": 0.04, "H14": 0.09, "H15": 0.09, "H16": 0.03, "O1": -1.21, "O2": -1.15, "O3": -1.15}, "mean_basin_volumes_Å3": {"C": 10.2, "H": 6.3, "O": 15.0}}, "ground_state": {"method": "r²SCAN+rVV10", "program": "our DFT code", "energy_above_hull_meV_per_atom": 216, "magnetic_order": "none"}, "notes_on_the_results": {"notes": ["The basins leave out 3% of the cell, where the density is under 0.001 electrons per bohr³.", "The remaining notes are on the crystal's structure and ground state.", "Its volume ends 6% smaller than in the measured structure from which it began. The calculation leaves out thermal and zero-point expansion."]}, "run_times": {"this_property": ["Our DFT code, r²SCAN+rVV10 single point with Bader charges (72 atoms, 72 k-points): 76 s on 16 vCPUs (Intel Xeon)."]}}